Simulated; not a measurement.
{"formula": "AgNb3O8", "space_group": "Cm", "property": "spin–orbit splittings at the band edges", "method": {"name": "r²SCAN with spin–orbit coupling", "program": "dft", "known_error": "In our tests on 11 semiconductors with no atom heavier than tellurium, r²SCAN's split-off energies were typically 5% under the measured ones (in Carrier and Wei, arXiv:cond-mat/0403409), while its gaps are usually too narrow, and its spin splittings have had only one test against measurement (Sakano et al., arXiv:1205.3005)."}, "notes": ["The bands, and so the gap, were made self-consistent with spin–orbit coupling, with no atom moved.", "Coordinates of k are in the reciprocal axes of the conventional cell.", "The remaining notes are on the crystal's structure and ground state.", "r²SCAN puts Cu's and Ag's filled d levels too high, so such a compound's gap is typically 0.8 to 1.5 eV too narrow, and can close."], "structure": {"cell": {"a": 13.087, "b": 3.829, "c": 7.298, "beta": 107.48}, "sites": [["Ag", "2a", 0, 0, 0], ["Nb", "2a", 0.0363, 0, 0.5403], ["Nb", "2a", 0.2632, 0, 0.9954], ["Nb", "2a", 0.3294, 0, 0.5475], ["O", "2a", 0.1199, 0, 0.8471], ["O", "2a", 0.1866, 0, 0.543], ["O", "2a", 0.2988, 0, 0.285], ["O", "2a", 0.3621, 0, 0.8514], ["O", "2a", 0.5031, 0, 0.5785], ["O", "2a", 0.7709, 0, 0.0261], ["O", "2a", 0.8757, 0, 0.5777], ["O", "2a", 0.9921, 0, 0.289]], "relaxed_in": "r²SCAN", "starting_structure": "a calculated one from the Alexandria database"}, "values": {"r²SCAN_gap_without_the_coupling_eV": 2.18, "r²SCAN_gap_with_the_coupling_eV": 2.11, "valence_top_at": "near k = (0.08, 0.5, −0.08)", "conduction_bottom_at": "Γ", "valence_spin_splitting_meV": 36, "conduction_spin_splitting_meV": 0, "conduction_spin_splitting_coefficient_α_eV_Å": 0.05}, "ground_state": {"method": "r²SCAN", "program": "dft", "energy_above_hull_meV_per_atom": 72, "magnetic_order": "none"}, "notes_on_the_results": {"notes": ["Without the coupling, neither edge is a threefold level that lies clear of the other bands, so no split-off energy is given.", "Spins at the valence edge: the band's two branches lie 36 meV apart. The edge is a valley away from the k-points at which time reversal makes them meet, so it has no linear coefficient. Of such points the band comes nearest to the edge at the zone-boundary point k = (0.5, 0.5, 0), 18 meV lower, near which its branches part by 2αk, with α of 0.25 eV Å roughly along [0 1 −2] and next to nothing across it.", "Spins at the conduction edge: the band's two branches lie within 1 meV of each other. Near Γ they part by 2αk, with a linear coefficient α of 0.05 eV Å along [1 0 2], under 0.05 along [0 1 0], and next to nothing at right angles to both. The spins turn the opposite way to k as k goes round the point, in Dresselhaus's pattern. Their component along any one axis makes up at most 60% of their squared length, with each direction of k weighted by its splitting squared. Rashba's pattern makes up 1% of the spins' squared length, with the same weights.", "The remaining notes are on the crystal's structure and ground state.", "Another structure of this formula, one built by analogy with a form of AgTa₃O₈, in space group P2_1/c, lies 72 meV per atom below the crystal.", "Another structure of this formula, a measured one (COD 7209349) in space group Ibam, lies 63 meV per atom below the crystal."]}, "run_times": {"this_property": ["r²SCAN+SOC single point with band energies (12 atoms, 60 k-points, with a search for the band edges over many further k-points): 28 s on 16 vCPUs (AMD EPYC)."]}}